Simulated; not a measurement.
{"formula": "Ag2PdCl6", "space_group": "Pnnm", "property": "electric field gradients and quadrupole couplings", "method": {"name": "r²SCAN", "program": "dft", "known_error": "In our tests on 74 crystals, 83 quadrupole couplings of various elements lay typically 10% from the measured ones, and within 25% four times in five, though small ones can be far off."}, "notes": ["The gradients are for atoms at rest. Vzz is the tensor's principal value of largest size. A coupling is the size of eQVzz/h, for the isotope's tabulated quadrupole moment Q (Stone, IAEA, INDC(NDS)-0833, 2021). A site's number counts its element's sites in the structure's order.", "The remaining notes are on the crystal's structure and ground state.", "r²SCAN puts Cu's and Ag's filled d levels too high, so such a compound's gap is typically 1 to 2 eV too narrow, and can close."], "structure": {"cell": {"a": 6.094, "b": 6.604, "c": 10.859}, "sites": [["Ag", "4e", 0, 0, 0.1851], ["Pd", "2c", 0, 0.5, 0], ["Cl", "4g", 0.2137, 0.2062, 0], ["Cl", "8h", 0.224, 0.6464, 0.1538]], "relaxed_in": "r²SCAN", "starting_structure": "a calculated one from the Open Quantum Materials Database"}, "values": {"sites": {"Ag": {"Vzz_1e21_V_per_m2": 2.07, "asymmetry": 0.55}, "Pd": {"Vzz_1e21_V_per_m2": null}, "Cl1": {"Vzz_1e21_V_per_m2": 22.6, "asymmetry": 0.17, "Vzz_axis": "towards a neighbouring Pd", "isotope": "35Cl", "quadrupole_coupling_size_MHz": 44.7, "highest_NQR_line_MHz": 22.4}, "Cl2": {"Vzz_1e21_V_per_m2": 24.6, "asymmetry": 0.51, "Vzz_axis": "towards a neighbouring Pd", "isotope": "35Cl", "quadrupole_coupling_size_MHz": 48.5, "highest_NQR_line_MHz": 25.3}}}, "ground_state": {"method": "r²SCAN", "program": "dft", "energy_above_hull_meV_per_atom": 0, "magnetic_order": "none"}, "notes_on_the_results": {"notes": ["In 10²¹ V/m², Vzz comes out as +1.79 (asymmetry 0.01) at Pd. That isn't given as a value, since it's what is left of large parts that cancel, on which our codes have disagreed.", "By Löwdin's projections, Cl1's p orbital along the axis of Vzz holds 1.55 electrons, and the two across it 1.92 each on average; Cl2's p orbital along the axis of Vzz holds 1.55 electrons, and the two across it 1.93 each on average. These counts move charge from anions to cations, so they compare only between sites with like neighbours, and to about 0.03 electron. In our tests such counts followed large changes of a gradient, but not always those of about 10%."]}, "run_times": {"this_property": ["r²SCAN single point with electric field gradients (18 atoms, 90 k-points): 15 s on 4 vCPUs (AMD EPYC).", "r²SCAN single point (18 atoms, 90 k-points): 35 s on 4 vCPUs (Intel Xeon).", "Together these used 3.3 vCPU-minutes."]}}